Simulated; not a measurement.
{"formula": "BaHf(AsO4)2", "space_group": "C2/m", "property": "refractive index and optical absorption", "method": {"name": "r²SCAN by independent particles, moved to HSE06's gap, without excitons, local fields, phonons or spin–orbit coupling", "program": "dft", "known_error": "In our tests on 54 crystals with direct gaps over 1.2 eV, it missed the refractive index measured below the gap by 3% on average, while Abbe numbers were about a quarter too high, and absorption near the edge was often only half the measured."}, "notes": ["The onsets share the error of HSE06's gap. In our tests on 19 crystals other than halides to which it gave over 6 eV, HSE06 missed the measured gap, mostly an edge of absorption, by 0.65 eV on average, and was usually too narrow.", "Coordinates of k are in the reciprocal axes of the conventional cell.", "The remaining notes are on the crystal's structure and ground state.", "The gap in r²SCAN is typically 20 to 30% too narrow, by our tests."], "structure": {"cell": {"a": 8.612, "b": 5.567, "c": 7.973, "beta": 93.6}, "sites": [["Ba", "2a", 0, 0, 0], ["Hf", "2c", 0, 0, 0.5], ["As", "4i", 0.3687, 0, 0.7163], ["O", "4i", 0.2326, 0, 0.5565], ["O", "4i", 0.3074, 0, 0.9092], ["O", "8j", 0.0195, 0.252, 0.3084]], "relaxed_in": "r²SCAN", "starting_structure": "a calculated one, made by putting other elements into a structure from the Materials Project or the Crystallography Open Database and relaxing it with the learned potential PET-OMat"}, "values": {"refractive_index_at_long_wavelengths": 1.72, "electronic_permittivity": 2.97, "refractive_index_at_589_nm": 1.74, "refractive_index_at_589_nm_by_polarisation": {"along b": 1.72, "at 7° from a": 1.74, "nearly perpendicular to the ab plane": 1.77}, "birefringence_at_long_wavelengths": 0.043, "birefringence_at_589_nm": 0.044, "abbe_number": 53, "onset_of_direct_absorption_at_1_per_μm_eV": 6.43, "onset_above_band_gap_eV": 0.32, "onset_of_direct_absorption_at_10_per_μm_eV": 7.11, "direct_absorption_at_589_nm_per_μm": 0, "efficiency_of_an_ideal_solar_cell_0.5_μm_thick_by_direct_absorption_percent": 0.0}, "ground_state": {"method": "r²SCAN", "program": "dft", "energy_above_hull_meV_per_atom": 0, "magnetic_order": "none"}, "notes_on_the_results": {"notes": ["Every transition is moved up by 1.22 eV, which makes the least direct gap 6.16 eV, as in HSE06. The band gap in HSE06 is 6.10 eV, and without phonons nothing is absorbed between the two.", "The transition across r²SCAN's least direct gap, at the zone-boundary point k = (1, 0, 0), is forbidden or nearly so: its Kane energy 2|p|²/m is under 0.01 eV. The first transition at that point whose mean Kane energy is 1 eV or more lies 1.28 eV higher.", "Some polarisation reaches 1 per μm at 6.25 eV, and at 6.86 eV all of them do, a spread of 0.61 eV.", "Up to 13 eV, the mean ε₂, smoothed, has peaks of 3.5 at 8.2 eV, 3.5 at 9.2 eV and 3.2 at 10.8 eV."]}, "run_times": {"this_property": ["HSE06 single point with band energies (12 atoms, 30 k-points, bands at 5 k-points): 2.3 min on 16 vCPUs (AMD EPYC).", "r²SCAN single point with independent-particle optics, 2 runs (12 atoms, 96 k-points): 26 s (1 k-point for the optics, 35 empty bands) and 6.0 min (50 empty bands) on 4 vCPUs (AMD EPYC).", "Together these used 62 vCPU-minutes."]}}